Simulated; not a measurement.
{"formula": "CaSc4Ir5", "space_group": "P4/mmm", "property": "Bader charges", "method": {"name": "r²SCAN, with Bader's analysis of the density", "program": "our DFT code", "known_error": "In our tests on over 100 crystals, our DFT code's and VASP's mean charges of an element differed by 0.01 e in the median, and by about 0.3 e at most, in perchlorates, where our DFT code's match a calculation with all the electrons."}, "notes": ["Sites are numbered by element in the order of the structure's list, and are given only where an element's atoms differ by 0.05 e or more.", "A Bader charge is not an oxidation state: in a salt it's usually smaller, and in an alloy it also counts how the atoms share the space.", "Our own script averages the atoms' charges, and gives any maximum of the density on a bond between two like atoms of a non-metal or metalloid to those atoms.", "Electrons between the atoms, as in an electride, count as an atom's unless the density has a maximum there.", "The values leave out spin–orbit coupling."], "values": {"mean_charges_e": {"Ca": 1.29, "Sc": 1.63, "Ir": -1.56}, "charges_of_unlike_sites_e": {"Ir1": -1.59, "Ir2": -1.54, "Ir3": -1.56}, "mean_basin_volumes_Å3": {"Ca": 12.0, "Sc": 9.4, "Ir": 24.3}}, "structure": {"cell": {"a": 3.22, "c": 16.516}, "sites": [["Ca", "1a", 0, 0, 0], ["Sc", "2g", 0, 0, 0.2062], ["Sc", "2g", 0, 0, 0.4023], ["Ir", "1d", 0.5, 0.5, 0.5], ["Ir", "2h", 0.5, 0.5, 0.1179], ["Ir", "2h", 0.5, 0.5, 0.3074]], "relaxed_in": "r²SCAN", "starting_structure": "a calculated one from the Alexandria database"}, "ground_state": {"method": "r²SCAN", "program": "our DFT code", "energy_above_hull_meV_per_atom": 44, "magnetic_order": "none"}, "run_times": {"this_property": ["Our DFT code, r²SCAN single point with Bader charges (10 atoms, 484 k-points): 21 s on 4 vCPUs (AMD EPYC)."]}}